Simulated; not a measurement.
{"material": "amorphous SiO₂/largely crystalline HfO₂ with an oxide layer of 75% Tl and 25% Sc", "family": "dipole layers between amorphous silica and largely crystalline hafnia", "design": {"dopant": "Sc", "codopant": "Tl", "share": 75}, "added_cations_1e14_per_cm2": {"Sc": 1.81, "Tl": 5.44}, "method": "Learned potentials made this structure. NEP89 quenched the two films, and PET-MAD relaxed them, and then, with every mass set to 25 u, melted the middle of the stack at 5000 K, held it at 3200 K for 4.5 ps, cooled it to 1400 K in 9 ps and then to 100 K, and relaxed it. r²SCAN at 500 eV (PAW, Γ point, dipole correction) then relaxed it for up to 12 steps, towards 0.12 eV/Å. Atoms tagged 0 stayed where the potentials put them, and those tagged 2 moved as one body. The undoped stacks' and crystalline oxides' values were calculated beforehand in the DFT code, with the same PAW files. A threshold shift is the vacuum step of a blank, which is the same stack with a layer of HfO₂, less this stack's.", "check_against_measurements": "This method missed its check: for six elements, differences between mean shifts were 0.32 V off, where 0.25 was allowed and predicting no change gives 0.44. That supports a large change's direction, and not its size. The other quantities are unchecked. Measured with Sc alone, in other stacks: −0.05 V for a whole film of its oxide, with fixed charge taken out (Adachi et al., ECS Transactions 11(4), 157, 2007). No measured shift was compared for Tl.", "limits": "There is no silicon channel, gate metal or fixed charge, and the layer was put at the interface by hand. The potentials have no explicit long-range electrostatics. PET-MAD's energies favour large dipoles more than r²SCAN's do, so it probably exaggerates differences between layers. The slab's free faces can set its gap. The melt's height is fixed by an assumed volume for each oxide, which the added thickness mostly repeats.", "note": "This is one small glass. Its step scatters from glass to glass by 0.6 to 1.2 V, depending on the layer, so only the mean of many is a prediction. A state's shares are as the DFT code divides it among the atoms, and another division would give other shares.", "zero_of_the_shifts": "The blank only adds HfO₂ to HfO₂, which should shift nothing, yet its vacuum step lies 0.26 ± 0.05 V from that of the stack with no layer, for an unknown cause. So the zero of these shifts is unsure by about that much, and those from the blank were mostly more negative than the measured ones.", "threshold_shift_of_all_cells_V": {"mean": -1.043, "standard_error": 0.072, "cells": 125, "mean_from_the_stack_with_no_layer": -0.776}, "r2SCAN": {"vacuum_step_hafnia_less_silica_eV": -0.491, "slab_gap_eV": 3.198, "highest_filled_state_shares": {"Si": 0.01, "O": 0.66, "Hf": 0.02, "Sc": 0.01, "Tl": 0.31}, "lowest_empty_state_shares": {"Si": 0.01, "O": 0.3, "Hf": 0.02, "Sc": 0.01, "Tl": 0.66}, "threshold_shift_V": -0.928, "largest_force_left_eV_per_angstrom": 0.073, "dopants": {"Sc": {"effective_coordination_number": 5.11, "oxygen_bond_angstrom": 2.075, "share_of_its_oxygens_on_Si": 0.3, "share_of_its_oxygens_on_Hf": 0.8}, "Tl": {"effective_coordination_number": 3.72, "oxygen_bond_angstrom": 2.672, "share_of_its_oxygens_on_Si": 0.47, "share_of_its_oxygens_on_Hf": 0.74}}, "Si_O_Si_bridges": 44, "oxygens_on_one_Si": 8, "O_O_bonds": 0}, "structure_from_the_learned_potentials": {"cell_angstrom": [10.5, 10.5, 29.0], "elements": "Si O O Si Si Si Si O O Si Si O Si O O O O O O Si O O Si O O O O Si O Si O Si O O O O O O Si O O O Si O Si O Si Si O Si O Si Si O O Si O O O O O O O Si O Si O O O O O O O O O Hf Hf Hf O O O Hf O Hf O Hf O Hf Hf Hf O O O Hf O O Hf Hf O O Hf Hf O O O Hf O O Hf O O Hf O O O O O Hf Hf O O Hf O O Hf O O Hf Hf O O O O O O O O O O O Hf O O O Sc Tl O O Tl O Tl Tl O Tl Sc Tl O O", "tags": "00011000001101010111011001100101111101110100111110001101111001001010101012121222221222212211211211212121112211121121212211221222211121121121112211111111111111", "positions_angstrom": [[0.76, 0.581, 5.929], [4.452, 4.374, 8.095], [8.65, 3.185, 6.818], [3.325, 3.429, 12.181], [10.096, 7.389, 11.922], [4.683, 7.5, 6.628], [5.706, 1.906, 6.022], [0.191, 9.733, 6.636], [2.17, 0.05, 5.277], [8.631, 1.666, 6.229], [7.083, 7.238, 10.934], [3.873, 7.919, 10.483], [9.533, 9.768, 7.778], [0.043, 6.176, 10.882], [4.379, 6.017, 6.016], [8.46, 4.802, 11.503], [1.183, 1.844, 6.854], [1.81, 0.117, 10.385], [8.518, 7.608, 11.564], [5.959, 2.579, 13.707], [5.341, 3.475, 5.757], [5.454, 9.945, 9.35], [7.337, 5.153, 12.646], [3.704, 10.429, 7.532], [3.813, 7.754, 7.984], [4.119, 10.208, 11.605], [0.351, 8.764, 11.466], [9.352, 4.511, 7.422], [2.787, 3.875, 6.118], [9.808, 4.742, 10.609], [4.206, 8.718, 5.638], [7.431, 6.362, 15.525], [10.1, 9.962, 9.266], [4.572, 3.332, 13.178], [5.724, 2.347, 15.295], [6.366, 1.225, 12.968], [7.197, 1.58, 5.479], [6.244, 8.574, 11.348], [3.235, 4.353, 9.209], [6.324, 5.985, 11.651], [8.646, 0.603, 7.472], [3.704, 3.997, 10.716], [1.56, 3.396, 7.066], [2.054, 3.38, 8.611], [2.944, 7.399, 9.26], [1.034, 4.83, 16.267], [0.851, 9.371, 10.079], [3.137, 0.81, 10.926], [1.574, 8.24, 9.191], [7.62, 7.162, 7.777], [9.89, 1.242, 5.236], [4.726, 0.668, 8.562], [4.918, 9.143, 10.673], [2.751, 1.911, 12.008], [8.622, 8.436, 7.774], [0.561, 3.67, 12.986], [7.16, 6.947, 9.332], [3.931, 1.498, 9.69], [2.133, 4.203, 12.945], [9.582, 4.357, 9.018], [0.354, 4.46, 6.787], [10.239, 4.613, 14.012], [4.675, 0.869, 5.302], [4.265, 4.461, 6.471], [0.156, 3.582, 11.388], [3.661, 10.243, 5.906], [2.605, 5.84, 9.326], [8.454, 5.859, 7.193], [10.432, 7.255, 13.455], [5.608, 1.663, 7.639], [7.042, 3.716, 13.289], [6.298, 7.531, 6.89], [10.326, 6.69, 18.248], [6.654, 1.473, 23.762], [5.502, 3.32, 18.056], [5.216, 1.472, 22.236], [6.252, 5.326, 18.282], [10.471, 4.967, 22.232], [6.328, 10.221, 21.949], [9.099, 4.966, 23.7], [3.802, 6.727, 21.757], [10.466, 1.471, 22.233], [6.878, 0.005, 16.745], [5.213, 8.473, 22.242], [3.8, 10.225, 21.754], [7.801, 10.22, 23.334], [9.06, 3.212, 21.749], [8.992, 6.591, 19.646], [7.804, 6.719, 23.334], [7.804, 3.216, 23.332], [10.341, 3.304, 18.02], [10.045, 10.199, 17.984], [3.843, 8.477, 23.714], [0.951, 8.457, 18.316], [5.134, 5.058, 20.067], [9.054, 6.722, 21.749], [8.89, 10.376, 19.605], [3.766, 9.998, 19.575], [1.402, 8.472, 23.761], [10.302, 4.953, 20.135], [2.551, 6.722, 23.338], [9.122, 3.224, 19.62], [6.337, 3.22, 21.941], [2.551, 2.555, 18.467], [0.811, 8.273, 16.249], [0.96, 1.426, 18.166], [1.088, 3.219, 21.941], [6.66, 4.968, 23.762], [10.269, 3.282, 15.717], [8.942, 6.135, 16.004], [2.685, 4.912, 19.592], [2.553, 3.219, 23.335], [8.43, 2.652, 16.128], [7.424, 7.03, 18.523], [1.08, 6.721, 21.948], [9.981, 8.512, 20.028], [1.078, 10.222, 21.948], [6.283, 8.671, 17.771], [2.549, 10.223, 23.338], [9.095, 8.472, 23.704], [4.955, 8.424, 20.142], [3.607, 6.776, 19.588], [3.844, 1.472, 23.71], [3.809, 3.218, 21.753], [4.02, 3.255, 19.57], [6.329, 6.722, 21.95], [1.407, 4.969, 23.761], [10.465, 8.472, 22.234], [5.22, 4.969, 22.237], [6.49, 5.249, 16.26], [0.85, 1.654, 16.21], [4.672, 1.372, 20.074], [9.05, 10.222, 21.747], [4.933, 6.827, 18.0], [4.511, 9.558, 17.768], [6.655, 8.471, 23.764], [7.867, 4.742, 19.382], [2.381, 8.402, 19.908], [1.402, 1.475, 23.763], [10.344, 1.494, 20.071], [6.848, 1.942, 17.022], [7.454, 6.174, 13.89], [3.848, 4.97, 23.706], [9.094, 1.466, 23.707], [1.128, 5.097, 18.317], [3.375, 7.71, 15.976], [6.895, 7.863, 15.916], [7.946, 1.736, 18.894], [9.233, 9.768, 15.565], [2.081, 10.312, 18.416], [5.597, 9.848, 14.428], [8.469, 1.038, 11.83], [2.302, 6.857, 17.964], [3.876, 4.182, 15.828], [0.181, 6.494, 15.288], [1.78, 0.32, 14.408], [0.34, 2.277, 13.785], [7.253, 9.515, 19.259]]}, "structure_after_r2SCAN": {"cell_angstrom": [10.5, 10.5, 29.0], "elements": "Si O O Si Si Si Si O O Si Si O Si O O O O O O Si O O Si O O O O Si O Si O Si O O O O O O Si O O O Si O Si O Si Si O Si O Si Si O O Si O O O O O O O Si O Si O O O O O O O O O Hf Hf Hf O O O Hf O Hf O Hf O Hf Hf Hf O O O Hf O O Hf Hf O O Hf Hf O O O Hf O O Hf O O Hf O O O O O Hf Hf O O Hf O O Hf O O Hf Hf O O O O O O O O O O O Hf O O O Sc Tl O O Tl O Tl Tl O Tl Sc Tl O O", "tags": "00011000001101010111011001100101111101110100111110001101111001001010101012121222221222212211211211212121112211121121212211221222211121121121112211111111111111", "positions_angstrom": [[0.76, 0.581, 5.929], [4.452, 4.374, 8.095], [8.65, 3.185, 6.818], [3.393, 3.385, 12.159], [10.104, 7.326, 11.9], [4.683, 7.5, 6.628], [5.706, 1.906, 6.022], [0.191, 9.733, 6.636], [2.17, 0.05, 5.277], [8.631, 1.666, 6.229], [7.089, 7.154, 10.924], [3.864, 7.906, 10.474], [9.533, 9.768, 7.778], [0.077, 6.149, 10.84], [4.379, 6.017, 6.016], [8.532, 4.683, 11.445], [1.183, 1.844, 6.854], [1.814, 0.082, 10.407], [8.524, 7.527, 11.546], [6.033, 2.411, 13.576], [5.341, 3.475, 5.757], [5.457, 9.933, 9.336], [7.395, 4.998, 12.562], [3.704, 10.429, 7.532], [3.813, 7.754, 7.984], [4.142, 10.177, 11.589], [0.326, 8.728, 11.455], [9.352, 4.511, 7.422], [2.787, 3.875, 6.118], [9.882, 4.701, 10.58], [4.206, 8.718, 5.638], [7.546, 6.135, 15.413], [10.111, 9.965, 9.257], [4.664, 3.246, 13.118], [5.831, 2.093, 15.156], [6.396, 1.085, 12.777], [7.197, 1.58, 5.479], [6.233, 8.478, 11.329], [3.239, 4.348, 9.21], [6.369, 5.85, 11.587], [8.646, 0.603, 7.472], [3.741, 3.983, 10.697], [1.56, 3.396, 7.066], [2.054, 3.38, 8.611], [2.938, 7.391, 9.256], [1.167, 4.558, 16.084], [0.845, 9.351, 10.083], [3.152, 0.772, 10.922], [1.566, 8.229, 9.18], [7.62, 7.162, 7.777], [9.89, 1.242, 5.236], [4.726, 0.668, 8.562], [4.936, 9.112, 10.66], [2.792, 1.884, 11.991], [8.622, 8.436, 7.774], [0.655, 3.558, 12.888], [7.156, 6.916, 9.313], [3.921, 1.482, 9.68], [2.205, 4.155, 12.93], [9.582, 4.357, 9.018], [0.354, 4.46, 6.787], [10.279, 4.45, 13.903], [4.675, 0.869, 5.302], [4.265, 4.461, 6.471], [0.291, 3.548, 11.281], [3.661, 10.243, 5.906], [2.602, 5.832, 9.312], [8.454, 5.859, 7.193], [10.468, 7.142, 13.416], [5.608, 1.663, 7.639], [7.131, 3.545, 13.182], [6.298, 7.531, 6.89], [10.512, 6.385, 18.031], [6.853, 1.15, 23.551], [5.683, 3.015, 17.882], [5.415, 1.149, 22.025], [6.436, 5.028, 18.113], [10.67, 4.644, 22.021], [6.527, 9.898, 21.738], [9.298, 4.643, 23.489], [4.001, 6.404, 21.545], [10.665, 1.148, 22.022], [6.966, -0.268, 16.591], [5.412, 8.15, 22.03], [3.999, 9.902, 21.542], [8.0, 9.897, 23.123], [9.259, 2.889, 21.537], [9.191, 6.279, 19.434], [8.003, 6.397, 23.123], [8.004, 2.894, 23.121], [10.493, 3.001, 17.795], [10.218, 9.897, 17.758], [4.042, 8.154, 23.503], [1.146, 8.159, 18.122], [5.321, 4.735, 19.868], [9.253, 6.399, 21.538], [9.098, 10.068, 19.402], [3.918, 9.694, 19.378], [1.601, 8.149, 23.55], [10.504, 4.634, 19.92], [2.75, 6.399, 23.127], [9.31, 2.914, 19.419], [6.536, 2.897, 21.73], [2.716, 2.288, 18.235], [1.033, 8.015, 16.069], [1.132, 1.136, 17.937], [1.287, 2.896, 21.73], [6.859, 4.645, 23.55], [10.406, 3.002, 15.544], [9.05, 5.93, 15.909], [2.872, 4.598, 19.415], [2.752, 2.897, 23.124], [8.577, 2.313, 15.909], [7.573, 6.741, 18.402], [1.279, 6.399, 21.737], [10.176, 8.202, 19.811], [1.277, 9.9, 21.736], [6.393, 8.369, 17.672], [2.748, 9.9, 23.127], [9.294, 8.149, 23.493], [5.161, 8.116, 19.9], [3.785, 6.46, 19.393], [4.043, 1.149, 23.499], [4.008, 2.895, 21.541], [4.195, 2.937, 19.368], [6.528, 6.4, 21.739], [1.606, 4.646, 23.55], [10.664, 8.15, 22.023], [5.419, 4.646, 22.026], [6.63, 4.969, 16.091], [1.018, 1.371, 15.986], [4.833, 1.057, 19.858], [9.25, 9.9, 21.536], [5.097, 6.504, 17.808], [4.612, 9.236, 17.561], [6.854, 8.148, 23.553], [8.075, 4.433, 19.153], [2.565, 8.084, 19.72], [1.601, 1.152, 23.551], [10.54, 1.194, 19.853], [7.011, 1.657, 16.865], [7.556, 6.019, 13.784], [4.047, 4.648, 23.495], [9.293, 1.144, 23.496], [1.316, 4.78, 18.132], [3.57, 7.294, 15.743], [6.988, 7.622, 15.811], [8.136, 1.442, 18.684], [9.278, 9.484, 15.406], [2.228, 10.037, 18.284], [5.62, 9.738, 14.402], [8.632, 1.071, 11.892], [2.482, 6.537, 17.777], [3.981, 3.838, 15.792], [0.302, 6.252, 15.196], [1.748, -0.11, 14.19], [0.434, 2.122, 13.604], [7.444, 9.265, 19.069]]}, "run_times": ["melt and quench of 2 cells with the learned potential PET-MAD, 64 runs (158 atoms): 2,250 to 5,019 s each on 4 vCPUs (AMD EPYC, Intel Xeon).", "r²SCAN relaxation, 125 runs (158 atoms): 89 to 966 s each on 16 vCPUs (AMD EPYC, Intel Xeon).", "HSE06 single point, 4 runs (158 atoms): 521 to 695 s each on 16 vCPUs (AMD EPYC, Intel Xeon)."]}